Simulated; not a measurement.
{"formula": "FeRh3Ir12", "space_group": "P4/mmm", "property": "relaxed structure and formation energy", "method": {"name": "r²SCAN", "program": "our DFT code", "known_error": "On magnetic metals in our tests, it missed measured formation enthalpies by 0.08 eV per atom and volumes by 2% on average. Its competing phases and elements may have used any of our builds. Put on one zero, their energies agreed within 0.13 meV per atom in nine of ten, but about one magnetic run in fifty ended in another state."}, "notes": ["A learned potential took the relaxation's first steps, and DFT finished it. No distortion of lower symmetry was looked for, except any that an order of spins or orbitals brings, so the crystal may be unstable against one.", "The values with spin–orbit coupling rest on a further run, with no atom moved and the spins started along c. All the others leave it out. In our tests on six compounds, our DFT code and VASP differed by 0.01 eV per atom on average in the coupling's effect on the formation energy.", "The hull is built from a list of measured and predicted phases of these elements, in the same method. Most of those were relaxed by a learned potential and then loosely by DFT, which in a few left the potential's cell as it was.", "In our tests the cohesive energies of 22 transition metals missed by 0.4 eV per atom on average, and a compound carries its elements' errors in proportion.", "The states at the Fermi level are averaged over about 0.1 eV.", "A label such as Rh1 counts that element's sites, in the structure's order.", "The formation energy is relative to ferromagnetic bcc Fe, fcc Rh and fcc Ir.", "Our list of phases has no other structure of this formula, so none was compared.", "r²SCAN puts the magnetic metals Cr, Fe and Co too low in energy beside many of their compounds, so one that has been made can seem unstable, most of all where that element is among its competing phases. In our tests, the formation energies of CoSb, Co₂P, Zr₂Co, HfCo₂, FeGe, FeSi and Cr₃Si lay about 0.1 to 0.2 eV per atom above measured ones, but those of Pt's alloys with Cr or Fe (CrPt₃, FePt, FePt₃ and Fe₃Pt) lay about as far below.", "r²SCAN can give a metal moments that are too large, or that the real one lacks, and can choose the wrong order."], "values": {"formation_energy_eV_per_atom": -0.029, "energy_above_hull_meV_per_atom": 20, "cohesive_energy_eV_per_atom": 6.68, "band_gap_eV": 0.0, "states_at_fermi_level_per_eV_per_atom": 0.9, "unenhanced_sommerfeld_coefficient_mJ_per_K2_per_mol_of_atoms": 2.12, "density_g_per_cm3": 19.8, "volume_Å3_per_atom": 14.0, "magnetic_order": "antiferromagnetic", "kind_of_order_is_decided_in_this_method": true, "net_moment_μB_per_formula_unit": 0.0, "formation_energy_with_spin_orbit_eV_per_atom": -0.042, "band_gap_with_spin_orbit_eV": 0.0, "states_at_fermi_level_with_spin_orbit_per_eV_per_atom": 0.88, "dimensions_of_bonding": 3, "is_polar": false, "nearest_neighbours_Å": {"Fe–Ir": 2.69, "Ir–Ir": 2.69, "Rh–Ir": 2.7}, "neighbours": {"Fe": "12 Ir (8 at 2.69 and 4 at 2.71 Å) [cuboctahedron]", "Rh1 and Rh2": "12 Ir at 2.70 to 2.72 Å [cuboctahedron]", "Ir1": "8 Ir at 2.69 Å and 4 Fe at 2.71 Å [cuboctahedron]", "Ir2, Ir3 and Ir5": "4 Rh at 2.70 to 2.71 Å and 8 Ir at 2.71 Å [cuboctahedron]", "Ir4": "2 Fe at 2.69 Å, 8 Ir (2 at 2.69 and 6 at 2.71 Å) and 2 Rh at 2.72 Å [cuboctahedron]"}, "shortest_distances_of_other_pairs_Å": {"Rh–Rh": 3.82, "Fe–Fe": 3.83, "Fe–Rh": 3.83}, "lowest_mixture_of_other_formulas": [{"formula": "RhIr2", "space_group": "Immm", "share_of_atoms": 0.542, "formation_energy_eV_per_atom": -0.027, "structure_is_from": "Alexandria"}, {"formula": "FeIr7", "space_group": "Fm-3m", "share_of_atoms": 0.444, "formation_energy_eV_per_atom": -0.071, "structure_is_from": "Alexandria"}, {"formula": "FeRh", "space_group": "Pm-3m", "share_of_atoms": 0.014, "formation_energy_eV_per_atom": -0.235, "structure_is_from": "the Materials Project"}], "energy_above_that_mixture_meV_per_atom": 20}, "structure": {"cell": {"a": 3.826, "c": 15.303}, "sites": [["Fe", "1a", 0, 0, 0], ["Rh", "1b", 0, 0, 0.5], ["Rh", "2g", 0, 0, 0.2501], ["Ir", "1c", 0.5, 0.5, 0], ["Ir", "1d", 0.5, 0.5, 0.5], ["Ir", "2h", 0.5, 0.5, 0.2491], ["Ir", "4i", 0, 0.5, 0.1238], ["Ir", "4i", 0, 0.5, 0.3743]], "relaxed_in": "r²SCAN", "before_relaxation": {"source": "a calculated one from the Alexandria database", "space_group": "P4/mmm", "cell": {"a": 3.858, "c": 15.403}, "sites": [["Fe", "1a", 0, 0, 0], ["Rh", "1b", 0, 0, 0.5], ["Rh", "2g", 0, 0, 0.2491], ["Ir", "1c", 0.5, 0.5, 0], ["Ir", "1d", 0.5, 0.5, 0.5], ["Ir", "2h", 0.5, 0.5, 0.2488], ["Ir", "4i", 0, 0.5, 0.1223], ["Ir", "4i", 0, 0.5, 0.3739]]}}, "run_times": {"relaxation_and_ground_state": ["The learned potential PET-OMat, first guess at the structure, which DFT may not use (16 atoms): 9 s on 4 vCPUs (AMD EPYC).", "Our DFT code, r²SCAN single point, 3 runs (16 atoms): from 24 s (200 k-points, light settings) to 46 s (200 k-points, spin-polarised, light settings) on 4 vCPUs (Intel Xeon), summing to 96 s.", "Our DFT code, r²SCAN single point, 9 runs (spin-polarised): from 13 s (16 atoms, 256 k-points, light settings) to 2.4 min (32 atoms, 128 k-points, light settings) on 16 vCPUs (Intel Xeon), summing to 9.1 min.", "Our DFT code, r²SCAN relaxation, 3 runs (spin-polarised, 4 steps): from 33 s (16 atoms, 196 k-points) to 4.3 min (32 atoms, 360 k-points) on 16 vCPUs (Intel Xeon), summing to 6.0 min.", "Our DFT code, r²SCAN single point with band energies (32 atoms, 360 k-points, bands at 112 k-points, spin-polarised): 10 min on 16 vCPUs (Intel Xeon).", "Our DFT code, r²SCAN single point with density of states (32 atoms, 40 k-points, 320-point k-mesh for the density of states, spin-polarised): 99 s on 16 vCPUs (Intel Xeon).", "Our DFT code, r²SCAN+SOC single point with density of states (32 atoms, 40 k-points, 320-point k-mesh for the density of states): 6.2 min on 16 vCPUs (Intel Xeon).", "Together these used 8.9 vCPU-hours."]}}